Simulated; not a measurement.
{"material": "amorphous Ge₁₄Sb₅Te₈₁", "family": "selector and phase-change alloys", "design": {"base": "Te", "second": "Sb", "second_percent": 5, "third": "Ge", "third_percent": 14, "fourth": null, "fourth_percent": 0}, "nominal_atomic_percent": {"Ge": 14.0, "Sb": 5.0, "Te": 81.0}, "method": "One cell of this glass, which learned potentials quenched from the melt and DFT then relaxed. One cell's values scatter about the glass's. The melts were cooled under a load, which was chosen to bring six trial glasses near their measured densities. So fast a quench leaves more disorder than a real glass has, and the composition may really crystallise or unmix. VASP then calculated the cells in r²SCAN+rVV10 at one k-point, without spin. A learned potential proposes how the ions follow a strain or a field, and directions in which it slides are pinned. That can leave one cell's modulus a fifth too high. The moduli are Voigt's averages, an upper bound. Neighbours are counted within 0.4 Å of the sum of their covalent radii but not across four-membered rings, and their means are over the atoms. The mean bond length averages each kind of bond's median. The formation energy is from the elements' crystals and molecules, with no correction. The electrons' responses are plain r²SCAN's. The spectrum is of independent electrons on a finer mesh, with the empty bands raised by HSE06's shift. Tauc's line is fitted where α is 100,000 to 400,000 per cm. The index is at 1550 nm, from that spectrum alone. The index leaves out the defects' absorption, below the Tauc gap or under 0.25 eV in r²SCAN. A nearly gapless cell's index can be a fifth from the others'.", "check_against_measurements": {"summary": "Against measurements on chalcogenide films and glasses, this method's mean error, and its root-mean-square error in a change, were: density 3% low and 4% (32 cases, and 1 with no value); Young's modulus 14% low and 20% (32 cases); index 7% high and 11% (18 cases); dielectric constant κ 4% high and 24% (8 cases, and 2 with no value); Tauc gap 22% low and 29% (27 cases). Over amorphous materials of all sorts, they were 1% high and 2% for 50 bond lengths, and 1% high and 13% for 53 coordination numbers. Between like materials the Tauc gap did no better than predicting no change. There were too few cases to judge dielectric constant κ. No formation energy or thermal conductivity was compared.", "properties": {"density": {"bar": "met", "least_change_taken_as_resolved": "10%"}, "Young's modulus": {"bar": "missed, with an error in a change of 20%, against a bar of 13% and 44% for predicting no change", "least_change_taken_as_resolved": "22%"}, "refractive index": {"bar": "missed, with an error in a change of 11%, against a bar of 3.5% and 22% for predicting no change", "least_change_taken_as_resolved": "13%"}, "mean bond length": {"bar": "missed, with an error in a change of 2.7% among films, against a bar of 2% and 22% for predicting no change", "least_change_taken_as_resolved": "4%"}, "mean coordination number": {"bar": "missed, with an error in a change of 13% (15% among films), against a bar of 10% and 69% for predicting no change", "least_change_taken_as_resolved": "17%"}}, "failed": {"Tauc gap, between like materials": "an error in a change of 29%, against a bar of 9% and 24% for predicting no change"}}, "atoms_in_the_cell": {"Ge": 14, "Sb": 6, "Te": 82}, "density_g_per_cm3": 5.587, "youngs_modulus_gpa": 18.594, "mean_coordination": 2.471, "mean_bond_length_angstrom": 2.774, "formation_energy_ev_per_atom": 0.08, "refractive_index": 4.651, "tauc_gap_ev": 0.524, "bulk_modulus_gpa": 16.269, "shear_modulus_gpa": 7.1, "hse06_gap_between_levels_at_gamma_ev": 0.531, "failures": ["It gave no response to a field. Its Born charges missed their sum rule by over 0.1 e an atom, as a stalled run's can, and it is left out."], "structure_from_the_learned_potential": {"cubic_cell_side_angstrom": 15.195, "positions_angstrom": {"Ge": [[0.941, 12.119, 5.599], [10.887, 2.762, 9.859], [11.031, 10.03, 13.78], [14.297, 0.905, 0.732], [14.106, 4.212, 11.095], [13.123, 13.542, 11.847], [9.412, 7.168, 6.525], [2.428, 3.763, 2.541], [9.77, 2.5, 7.667], [13.66, 10.232, 7.77], [12.921, 7.122, 0.091], [14.425, 14.004, 8.643], [2.107, 14.736, 2.47], [2.067, 5.694, 9.988]], "Sb": [[4.089, 7.971, 1.836], [7.904, 7.983, 14.994], [8.853, 3.093, 13.208], [6.015, 4.559, 1.455], [6.309, 9.726, 7.043], [11.055, 6.497, 3.222]], "Te": [[11.89, 1.888, 1.016], [7.289, 13.671, 5.39], [3.81, 1.773, 9.433], [0.923, 7.932, 10.73], [3.596, 9.478, 7.867], [0.836, 1.949, 14.314], [8.707, 3.384, 2.178], [7.805, 12.355, 9.992], [5.159, 8.158, 13.825], [10.631, 3.88, 5.636], [1.946, 13.262, 11.775], [4.532, 4.265, 4.272], [0.906, 5.646, 3.769], [4.641, 10.281, 4.199], [7.771, 1.466, 0.083], [1.222, 9.646, 4.892], [6.576, 2.779, 11.439], [12.761, 6.381, 8.136], [9.493, 8.433, 12.472], [0.362, 0.051, 10.68], [9.581, 8.736, 4.068], [1.738, 5.166, 7.432], [13.467, 6.878, 10.821], [4.625, 10.786, 14.522], [4.978, 1.336, 4.197], [10.859, 0.628, 4.382], [4.578, 6.178, 10.428], [12.073, 13.268, 9.317], [10.53, 13.247, 3.287], [5.476, 0.282, 7.754], [13.532, 7.929, 2.583], [0.189, 1.183, 3.089], [14.519, 5.062, 14.772], [9.916, 11.941, 5.713], [9.801, 15.184, 7.081], [3.686, 0.578, 13.459], [13.402, 2.512, 9.221], [4.196, 0.939, 1.542], [6.156, 13.54, 0.814], [7.344, 11.389, 14.57], [10.256, 10.271, 1.101], [1.155, 11.101, 2.166], [10.472, 6.148, 0.467], [6.886, 6.992, 2.569], [14.77, 7.917, 6.942], [10.728, 12.409, 12.786], [5.072, 12.654, 10.601], [8.155, 5.89, 8.955], [1.427, 3.763, 11.584], [6.669, 7.0, 6.46], [7.89, 1.116, 3.924], [12.719, 3.603, 13.246], [4.076, 8.899, 10.577], [13.508, 9.157, 13.736], [3.409, 7.027, 4.465], [10.257, 0.837, 11.573], [11.938, 9.898, 5.681], [14.468, 0.132, 6.387], [10.257, 5.066, 10.88], [7.418, 9.322, 9.715], [8.078, 0.113, 9.76], [6.789, 11.771, 3.349], [1.513, 8.913, 0.578], [13.586, 4.201, 2.79], [6.345, 14.783, 13.363], [13.698, 13.649, 0.055], [7.06, 5.442, 13.973], [0.691, 11.783, 8.271], [4.32, 12.862, 7.955], [3.171, 5.516, 0.563], [9.731, 9.416, 8.061], [10.99, 14.565, 15.015], [12.62, 9.877, 10.174], [13.832, 13.087, 4.914], [12.898, 10.625, 1.988], [7.39, 3.503, 7.678], [4.61, 3.282, 13.307], [14.762, 11.336, 11.523], [13.417, 4.175, 5.576], [1.831, 2.411, 7.592], [2.914, 13.688, 4.783], [1.656, 13.292, 0.317]]}}, "structure_relaxed_by_dft": {"cubic_cell_side_angstrom": 15.368, "positions_angstrom": {"Ge": [[1.01, 12.259, 5.435], [11.031, 2.902, 10.008], [11.246, 10.124, 13.876], [14.484, 0.921, 0.648], [14.331, 4.092, 11.289], [13.267, 13.705, 12.03], [9.19, 7.197, 6.476], [2.514, 3.939, 2.505], [9.903, 2.514, 7.842], [13.875, 10.532, 7.348], [13.172, 7.235, 15.309], [14.499, 14.087, 8.525], [2.118, 14.952, 2.37], [2.063, 5.761, 10.102]], "Sb": [[4.056, 8.12, 1.51], [8.054, 8.085, 15.18], [8.948, 3.202, 13.557], [6.299, 4.579, 1.507], [6.038, 9.826, 7.092], [11.405, 6.495, 3.136]], "Te": [[12.064, 1.86, 1.004], [7.354, 13.864, 5.605], [3.797, 1.878, 9.641], [0.896, 7.968, 10.957], [3.352, 9.427, 7.981], [0.888, 1.913, 14.405], [8.905, 3.513, 2.36], [7.539, 11.865, 10.625], [5.388, 8.415, 13.888], [10.86, 4.042, 5.963], [1.718, 13.711, 11.852], [4.673, 4.193, 4.26], [0.863, 5.727, 3.696], [4.504, 10.562, 4.418], [8.018, 1.544, 0.317], [1.484, 9.67, 4.879], [6.783, 2.608, 11.773], [12.758, 6.921, 8.507], [9.681, 8.487, 12.663], [0.154, 0.187, 10.466], [9.601, 8.616, 3.961], [1.918, 5.245, 7.5], [13.727, 6.705, 11.135], [4.843, 11.093, 14.367], [4.534, 1.408, 4.542], [10.685, 0.595, 4.511], [4.545, 6.281, 10.68], [12.167, 13.042, 9.403], [10.718, 13.486, 3.284], [5.644, 0.383, 8.182], [13.769, 8.113, 2.42], [0.239, 1.368, 3.018], [14.723, 5.07, 14.944], [10.102, 12.024, 5.649], [9.844, 15.29, 7.659], [3.95, 0.484, 13.915], [13.534, 2.79, 9.18], [4.319, 0.946, 1.743], [6.427, 13.671, 1.216], [7.49, 11.484, 15.163], [10.52, 10.421, 1.035], [1.192, 11.157, 2.003], [10.74, 6.225, 0.407], [6.863, 7.133, 2.541], [14.854, 8.031, 7.103], [10.919, 12.497, 12.895], [4.857, 12.551, 10.862], [8.262, 5.903, 9.047], [1.496, 3.767, 11.707], [6.464, 7.084, 6.528], [7.891, 0.983, 4.243], [12.902, 3.592, 13.445], [3.996, 9.013, 10.668], [13.746, 9.332, 13.767], [3.279, 7.213, 4.206], [10.726, 0.953, 11.803], [11.82, 9.825, 5.466], [14.321, 0.099, 6.307], [10.269, 5.172, 11.029], [7.303, 9.219, 9.764], [8.537, 0.083, 10.197], [6.91, 11.856, 3.649], [1.474, 8.979, 0.35], [13.739, 3.994, 3.032], [6.574, 14.859, 13.862], [13.802, 13.792, 15.337], [7.147, 5.517, 14.12], [0.793, 12.085, 8.128], [4.38, 13.274, 8.216], [3.348, 5.573, 0.461], [9.541, 9.47, 7.979], [11.119, 14.791, 15.124], [12.756, 10.345, 9.765], [14.109, 13.263, 4.609], [13.228, 10.926, 1.798], [7.507, 3.531, 7.78], [4.758, 3.242, 13.542], [15.102, 11.668, 11.607], [13.642, 4.133, 5.782], [1.826, 2.525, 7.787], [3.076, 13.58, 4.479], [1.62, 13.443, 0.25]]}}, "run_times": ["melt and quench on a learned NEP in LAMMPS, and an anneal on PET-MAD-S 1.6, 6 runs (97 to 102 atoms): 1,028 to 1,379 s each on 4 vCPUs (AMD EPYC).", "r²SCAN+rVV10 relaxation in VASP, 6 runs (97 to 102 atoms): 1,617 to 3,005 s each on 16 vCPUs (AMD EPYC, Intel Xeon).", "r²SCAN response to a field in VASP, 2 runs (97 to 102 atoms): 5,044 to 7,239 s each on 16 vCPUs (AMD EPYC).", "r²SCAN+rVV10 elastic constants in VASP, 6 runs (97 to 102 atoms): 841 to 2,002 s each on 16 vCPUs (AMD EPYC, Intel Xeon).", "HSE06 levels in VASP, 4 runs (97 to 102 atoms): 176 to 230 s each on 16 vCPUs (AMD EPYC, Intel Xeon).", "r²SCAN optical spectrum in VASP, 4 runs (97 to 102 atoms): 527 to 794 s each on 16 vCPUs (AMD EPYC, Intel Xeon).", "r²SCAN response to a field in VASP, with no result, 2 runs: 9,783 to 21,460 s each on 16 vCPUs (AMD EPYC)."]}